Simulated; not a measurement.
{"formula": "Al2Si2O7", "space_group": "C2/c", "property": "infrared spectrum", "method": {"name": "r²SCAN, from the harmonic vibrations at Γ and the Born charges", "program": "dft", "known_error": "In our tests of r²SCAN on 200 measured infrared and Raman lines of 41 crystals, half of the frequencies were within 1.6% and nine in ten within 7%, soft ones worst, but no intensity was compared with a measurement."}, "notes": ["By symmetry, the optical modes are 16Ag + 17Bg, seen in Raman spectra alone; and 15Au + 15Bu, seen in infrared spectra alone.", "The lines are at their harmonic, transverse frequencies. Stability away from Γ wasn't calculated. Intensities are areas, averaged over directions and for a mole of the formula as it's written. A relative one has the largest as 100, and is null where symmetry forbids the line. Brackets give the direction of the field that is absorbed. Only the main shares of the kinetic energy are given. A line with no motion named may still stretch bonds.", "The remaining notes are on the crystal's structure and ground state.", "The gap in r²SCAN is typically 20 to 30% too narrow, by our tests."], "caution": "Some of these results are doubtful; see the notes after them.", "structure": {"cell": {"a": 6.91, "b": 7.656, "c": 9.4, "beta": 111.5}, "sites": [["Al", "8f", 0.1753, 0.0743, 0.4782], ["Si", "8f", 0.2386, 0.2533, 0.7953], ["O", "4e", 0, 0.6817, 0.25], ["O", "8f", 0.1078, 0.0901, 0.1055], ["O", "8f", 0.2144, 0.4209, 0.106], ["O", "8f", 0.2192, 0.2685, 0.366]], "relaxed_in": "r²SCAN", "starting_structure": "a calculated one from the Materials Project"}, "values": {"infrared_active_lines": 30, "strongest_line_cm-1": 840, "its_intensity_km_per_mol": 1003, "total_intensity_km_per_mol": 8678, "highest_polar_longitudinal_frequency_cm-1": 1182, "lines": [{"frequency_cm-1": 130, "symmetry": "Au (∥ b)", "relative_intensity": 0, "raman_active": false, "kinetic_energy": "O 85%"}, {"frequency_cm-1": 140, "symmetry": "Ag", "relative_intensity": null, "raman_active": true, "kinetic_energy": "O 77%, Si 23%"}, {"frequency_cm-1": 165, "symmetry": "Bg", "relative_intensity": null, "raman_active": true, "kinetic_energy": "O 66%, Si 27%"}, {"frequency_cm-1": 176, "symmetry": "Ag", "relative_intensity": null, "raman_active": true, "kinetic_energy": "O 92%"}, {"frequency_cm-1": 180, "symmetry": "Bu (⊥ b)", "relative_intensity": 0, "raman_active": false, "kinetic_energy": "O 63%, Al 31%"}, {"frequency_cm-1": 186, "symmetry": "Bg", "relative_intensity": null, "raman_active": true, "kinetic_energy": "O 77%, Si 17%"}, {"frequency_cm-1": 202, "symmetry": "Au (∥ b)", "relative_intensity": 0, "raman_active": false, "kinetic_energy": "Al 50%, O 48%"}, {"frequency_cm-1": 205, "symmetry": "Bu (⊥ b)", "relative_intensity": 0, "raman_active": false, "kinetic_energy": "O 84%"}, {"frequency_cm-1": 236, "symmetry": "Bg", "relative_intensity": null, "raman_active": true, "kinetic_energy": "O 80%, Si 17%"}, {"frequency_cm-1": 282, "symmetry": "Bg", "relative_intensity": null, "raman_active": true, "kinetic_energy": "Al 50%, O 33%, Si 17%"}, {"frequency_cm-1": 289, "symmetry": "Ag", "relative_intensity": null, "raman_active": true, "kinetic_energy": "O 42%, Al 38%, Si 20%"}, {"frequency_cm-1": 294, "symmetry": "Au (∥ b)", "relative_intensity": 11, "raman_active": false, "kinetic_energy": "O 83%"}, {"frequency_cm-1": 306, "symmetry": "Bu (⊥ b)", "relative_intensity": 13, "raman_active": false, "kinetic_energy": "O 45%, Si 29%, Al 25%"}, {"frequency_cm-1": 323, "symmetry": "Au (∥ b)", "relative_intensity": 17, "raman_active": false, "kinetic_energy": "O 61%, Al 36%"}, {"frequency_cm-1": 326, "symmetry": "Ag", "relative_intensity": null, "raman_active": true, "kinetic_energy": "Al 74%, O 21%"}, {"frequency_cm-1": 329, "symmetry": "Bu (⊥ b)", "relative_intensity": 50, "raman_active": false, "kinetic_energy": "O 65%, Al 31%"}, {"frequency_cm-1": 339, "symmetry": "Bg", "relative_intensity": null, "raman_active": true, "kinetic_energy": "Al 51%, O 35%"}, {"frequency_cm-1": 347, "symmetry": "Ag", "relative_intensity": null, "raman_active": true, "kinetic_energy": "O 76%"}, {"frequency_cm-1": 360, "symmetry": "Bg", "relative_intensity": null, "raman_active": true, "kinetic_energy": "O 83%"}, {"frequency_cm-1": 367, "symmetry": "Au (∥ b)", "relative_intensity": 3, "raman_active": false, "kinetic_energy": "O 60%, Si 27%"}, {"frequency_cm-1": 373, "symmetry": "Ag", "relative_intensity": null, "raman_active": true, "kinetic_energy": "O 59%, Si 24%, Al 17%"}, {"frequency_cm-1": 407, "symmetry": "Au (∥ b)", "relative_intensity": 0, "raman_active": false, "kinetic_energy": "O 61%, Si 22%, Al 17%"}, {"frequency_cm-1": 409, "symmetry": "Bu (⊥ b)", "relative_intensity": 11, "raman_active": false, "kinetic_energy": "O 70%, Si 19%"}, {"frequency_cm-1": 410, "symmetry": "Bg", "relative_intensity": null, "raman_active": true, "kinetic_energy": "O 66%, Si 19%"}, {"frequency_cm-1": 413, "symmetry": "Bu (⊥ b)", "relative_intensity": 23, "raman_active": false, "kinetic_energy": "O 90%"}, {"frequency_cm-1": 414, "symmetry": "Bg", "relative_intensity": null, "raman_active": true, "kinetic_energy": "O 85%"}, {"frequency_cm-1": 425, "symmetry": "Ag", "relative_intensity": null, "raman_active": true, "kinetic_energy": "O 85%"}, {"frequency_cm-1": 444, "symmetry": "Bu (⊥ b)", "relative_intensity": 14, "raman_active": false, "kinetic_energy": "O 63%, Si 24%"}, {"frequency_cm-1": 470, "symmetry": "Ag", "relative_intensity": null, "raman_active": true, "kinetic_energy": "O 71%, Al 23%"}, {"frequency_cm-1": 485, "symmetry": "Au (∥ b)", "relative_intensity": 8, "raman_active": false, "kinetic_energy": "O 83%"}, {"frequency_cm-1": 492, "symmetry": "Ag", "relative_intensity": null, "raman_active": true, "kinetic_energy": "O 79%"}, {"frequency_cm-1": 506, "symmetry": "Bg", "relative_intensity": null, "raman_active": true, "kinetic_energy": "O 68%, Al 24%"}, {"frequency_cm-1": 524, "symmetry": "Bg", "relative_intensity": null, "raman_active": true, "kinetic_energy": "O 45%, Al 33%, Si 22%"}, {"frequency_cm-1": 544, "symmetry": "Bu (⊥ b)", "relative_intensity": 25, "raman_active": false, "kinetic_energy": "O 63%, Al 25%"}, {"frequency_cm-1": 545, "symmetry": "Au (∥ b)", "relative_intensity": 73, "raman_active": false, "kinetic_energy": "O 67%, Al 30%"}, {"frequency_cm-1": 556, "symmetry": "Bu (⊥ b)", "relative_intensity": 76, "raman_active": false, "kinetic_energy": "O 71%, Al 22%"}, {"frequency_cm-1": 560, "symmetry": "Au (∥ b)", "relative_intensity": 0, "raman_active": false, "kinetic_energy": "O 57%, Al 28%, Si 15%"}, {"frequency_cm-1": 561, "symmetry": "Bg", "relative_intensity": null, "raman_active": true, "kinetic_energy": "O 49%, Al 27%, Si 24%"}, {"frequency_cm-1": 587, "symmetry": "Ag", "relative_intensity": null, "raman_active": true, "kinetic_energy": "O 54%, Al 27%, Si 19%"}, {"frequency_cm-1": 612, "symmetry": "Bg", "relative_intensity": null, "raman_active": true, "kinetic_energy": "O 63%, Al 31%"}, {"frequency_cm-1": 614, "symmetry": "Ag", "relative_intensity": null, "raman_active": true, "kinetic_energy": "O 40%, Al 39%, Si 21%"}, {"frequency_cm-1": 637, "symmetry": "Bu (⊥ b)", "relative_intensity": 23, "raman_active": false, "kinetic_energy": "O 41%, Al 38%, Si 21%"}, {"frequency_cm-1": 638, "symmetry": "Au (∥ b)", "relative_intensity": 22, "raman_active": false, "kinetic_energy": "O 71%, Si 19%"}, {"frequency_cm-1": 643, "symmetry": "Au (∥ b)", "relative_intensity": 5, "raman_active": false, "kinetic_energy": "Al 36%, O 32%, Si 31%"}, {"frequency_cm-1": 692, "symmetry": "Ag", "relative_intensity": null, "raman_active": true, "kinetic_energy": "Al 42%, O 31%, Si 27%"}, {"frequency_cm-1": 707, "symmetry": "Bg", "relative_intensity": null, "raman_active": true, "kinetic_energy": "O 42%, Al 36%, Si 22%"}, {"frequency_cm-1": 726, "symmetry": "Ag", "relative_intensity": null, "raman_active": true, "kinetic_energy": "Si 55%, O 43%"}, {"frequency_cm-1": 732, "symmetry": "Bu (⊥ b)", "relative_intensity": 20, "raman_active": false, "kinetic_energy": "O 46%, Al 38%, Si 16%"}, {"frequency_cm-1": 772, "symmetry": "Au (∥ b)", "relative_intensity": 3, "raman_active": false, "kinetic_energy": "Si 55%, O 30%, Al 15%"}, {"frequency_cm-1": 840, "symmetry": "Bu (⊥ b)", "relative_intensity": 100, "raman_active": false, "kinetic_energy": "O 77%, Si 23%", "motion": "stretches Si–O"}, {"frequency_cm-1": 847, "symmetry": "Au (∥ b)", "relative_intensity": 42, "raman_active": false, "kinetic_energy": "O 66%, Si 31%", "motion": "stretches Si–O"}, {"frequency_cm-1": 866, "symmetry": "Bu (⊥ b)", "relative_intensity": 92, "raman_active": false, "kinetic_energy": "O 66%, Si 34%", "motion": "stretches Si–O"}, {"frequency_cm-1": 923, "symmetry": "Au (∥ b)", "relative_intensity": 32, "raman_active": false, "kinetic_energy": "O 69%, Si 23%", "motion": "stretches Si–O"}, {"frequency_cm-1": 948, "symmetry": "Bg", "relative_intensity": null, "raman_active": true, "kinetic_energy": "O 85%", "motion": "stretches Si–O"}, {"frequency_cm-1": 949, "symmetry": "Ag", "relative_intensity": null, "raman_active": true, "kinetic_energy": "O 76%, Si 24%", "motion": "stretches Si–O"}, {"frequency_cm-1": 983, "symmetry": "Ag", "relative_intensity": null, "raman_active": true, "kinetic_energy": "O 78%, Si 22%", "motion": "stretches Si–O"}, {"frequency_cm-1": 1006, "symmetry": "Bg", "relative_intensity": null, "raman_active": true, "kinetic_energy": "O 71%, Si 28%", "motion": "stretches Si–O"}, {"frequency_cm-1": 1066, "symmetry": "Ag", "relative_intensity": null, "raman_active": true, "kinetic_energy": "O 75%, Si 22%", "motion": "stretches Si–O"}, {"frequency_cm-1": 1072, "symmetry": "Bu (⊥ b)", "relative_intensity": 50, "raman_active": false, "kinetic_energy": "O 74%, Si 25%", "motion": "stretches Si–O"}, {"frequency_cm-1": 1080, "symmetry": "Bu (⊥ b)", "relative_intensity": 75, "raman_active": false, "kinetic_energy": "O 82%, Si 18%", "motion": "stretches Si–O"}, {"frequency_cm-1": 1084, "symmetry": "Bg", "relative_intensity": null, "raman_active": true, "kinetic_energy": "O 85%", "motion": "stretches Si–O"}, {"frequency_cm-1": 1089, "symmetry": "Au (∥ b)", "relative_intensity": 79, "raman_active": false, "kinetic_energy": "O 74%, Si 21%", "motion": "stretches Si–O"}, {"frequency_cm-1": 1130, "symmetry": "Bg", "relative_intensity": null, "raman_active": true, "kinetic_energy": "O 66%, Si 34%", "motion": "stretches Si–O"}]}, "ground_state": {"method": "r²SCAN", "program": "dft", "energy_above_hull_meV_per_atom": 8, "magnetic_order": "none"}, "notes_on_the_results": {"notes": ["The second strongest line, at 866 cm⁻¹, is 92% as strong as the strongest, so a small error could make them change places.", "The Born charges, as means over directions and each element's atoms, are 2.92 for Al, 3.34 for Si and −1.79 for O."]}, "run_times": {"this_property": ["r²SCAN DFPT Γ-point phonons, permittivity and Born charges with their ground state (22 atoms, 45 k-points, 45-point k-mesh for the density and further k-points of its own for the field's response): 4 s on one H100 GPU."]}}